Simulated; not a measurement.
{"formula": "Lu2Hf2O7", "space_group": "C2/m", "property": "Seebeck coefficient against doping and temperature", "of": {"carriers": "holes"}, "method": {"name": "Boltzmann equation at a constant relaxation time, on HSE06's bands with spin–orbit coupling", "program": "The DFT code and BoltzTraP2 26.3.1", "known_error": "In our only tests with gaps over 1 eV in r²SCAN, on three oxides and TiCoSb, whose gaps reach 2.2 eV, it fell short of all 14 measured coefficients, typically by a third. Our tests had bands that were fitted to HSE06's levels at fewer k-points."}, "notes": ["Each mass is that of one parabolic band with as many holes and the same conductivity or Seebeck coefficient.", "The values without an axis are for grains of all orientations side by side. In so low a symmetry the axes are the conductivity's principal ones, which are found anew at each doping and temperature.", "While one sign of carrier conducts, the coefficient depends on how the relaxation time changes with energy, and not on its length. The second set of values has scattering in proportion to the density of states, which in doped crystals missed measurements by more, nearly always falling short, and sometimes had the wrong sign.", "Doping only moves the Fermi level in the static crystal's bands, which is crude at 10²¹ per cm³. Phonon drag and polarons are left out, and whether the crystal can be so doped or so heated isn't calculated.", "The remaining notes are on the crystal's structure and ground state.", "The gap in r²SCAN is typically 20 to 30% too narrow, by our tests.", "With spin–orbit coupling a gap in r²SCAN is usually too narrow, so it needn't be nearer the real one than the gap without."], "caution": "Some of these results are doubtful; see the notes after them.", "structure": {"cell": {"a": 6.805, "b": 9.298, "c": 5.509, "beta": 100.06}, "sites": [["Lu", "4g", 0, 0.31, 0], ["Hf", "4i", 0.2572, 0, 0.3985], ["O", "2c", 0, 0, 0.5], ["O", "4i", 0.4415, 0, 0.733], ["O", "8j", 0.2315, 0.1759, 0.1989]], "relaxed_in": "r²SCAN", "starting_structure": "a calculated one from the Alexandria database"}, "values": {"net_doping_per_cm3": [1e+18, 1e+19, 1e+20, 1e+21], "seebeck_coefficient_microvolt_per_K": {"300 K": [616, 420, 234, 114], "600 K": [753, 555, 359, 182], "900 K": [820, 622, 425, 235]}, "seebeck_coefficient_with_scattering_by_density_of_states_microvolt_per_K": {"300 K": [539, 342, 154, 4], "600 K": [652, 454, 258, 78], "900 K": [725, 526, 329, 139]}, "seebeck_coefficient_by_axis_microvolt_per_K": {"best conducting": {"300 K": [612, 415, 228, 99], "600 K": [738, 539, 344, 166], "900 K": [803, 605, 407, 217]}, "second": {"300 K": [611, 414, 231, 154], "600 K": [793, 595, 399, 216], "900 K": [852, 654, 456, 262]}, "third": {"300 K": [644, 447, 267, 123], "600 K": [762, 564, 369, 195], "900 K": [836, 637, 440, 251]}}, "conductivity_over_relaxation_time_1e18_per_ohm_m_s": {"300 K": [0.014, 0.14, 1.4, 10], "600 K": [0.0085, 0.085, 0.83, 6.9], "900 K": [0.0055, 0.055, 0.55, 4.9]}, "conductivity_over_relaxation_time_by_axis_1e18_per_ohm_m_s": {"best conducting": {"300 K": [0.029, 0.29, 2.8, 20], "600 K": [0.016, 0.16, 1.6, 12], "900 K": [0.0096, 0.096, 0.95, 8.3]}, "second": {"300 K": [0.0075, 0.074, 0.7, 6.2], "600 K": [0.005, 0.05, 0.49, 4.6], "900 K": [0.0038, 0.038, 0.38, 3.6]}, "third": {"300 K": [0.0061, 0.061, 0.61, 5.3], "600 K": [0.0045, 0.045, 0.44, 3.7], "900 K": [0.0031, 0.031, 0.31, 2.8]}}, "fermi_level_below_the_valence_band_top_eV": {"300 K": [-0.12, -0.06, 0.01, 0.1], "600 K": [-0.32, -0.2, -0.08, 0.05], "900 K": [-0.56, -0.38, -0.2, -0.01]}, "conductivity_mass_in_electron_masses": {"300 K": [2.0, 2.0, 2.1, 2.7], "600 K": [3.3, 3.3, 3.4, 4.1], "900 K": [5.1, 5.1, 5.2, 5.7]}, "seebeck_mass_in_electron_masses": {"300 K": [2.6, 2.6, 2.8, 4.2], "600 K": [3.7, 3.7, 3.8, 4.1], "900 K": [4.2, 4.2, 4.2, 4.3]}, "highest_power_factor_over_relaxation_time_1e10_W_per_m_K2_s": {"300 K": 14, "600 K": 23, "900 K": 27}, "doping_at_that_power_factor_per_cm3": {"300 K": 1e+21, "600 K": 1e+21, "900 K": 1e+21}, "seebeck_coefficient_at_that_power_factor_microvolt_per_K": {"300 K": 114, "600 K": 182, "900 K": 235}, "gap_of_these_bands_eV": 5.75}, "ground_state": {"method": "r²SCAN", "program": "dft", "energy_above_hull_meV_per_atom": 129, "magnetic_order": "none"}, "notes_on_the_results": {"notes": ["HSE06's levels were calculated at every k-point. A rough fit to them, from r²SCAN's bands, served only to choose the first of those k-points.", "The bands have a gap of 5.75 eV, against a gap of 4.49 eV in r²SCAN with spin–orbit coupling.", "Within 0.3 eV of their top, the valence bands have maxima at the zone-boundary point k = (0, 1, 0.5) (one valley), at a point near k = (0.31, 0, 0.19) (2 valleys, 0.12 eV lower), at the zone-boundary point k = (0.5, 0.5, −0.5) (2 valleys, 0.13 eV lower), at a point near k = (0.56, 0, 0.1) (2 valleys, 0.19 eV lower) and further off at other points. Here k is in the reciprocal axes of the conventional cell. Valleys with a barrier of under 15 meV between them count as one. Where two bands cross, the interpolation can make the crossing look like a valley.", "The sums count the calculated bands' states within 1.2 eV of the band edges, with BoltzTraP2's limit on the Fermi function's argument (fd._FD_XMAX) set to 60. For the second set, our script finds the mean squared velocity at each energy in bins of 0.005 meV, on up to eight randomly shifted k-meshes.", "BoltzTraP2 interpolated the bands from 201 k-points that symmetry leaves distinct, and misses further points near the edges by about 2 meV. As a check, the sums were repeated with those further points in the interpolation, with other random shifts. That changes the given tables of Seebeck coefficients and conductivities by 1% or less, with a coefficient's size taken as at least 86 μV/K and at most 500.", "The highest power factor is sought among the dopings of 10¹⁷ to 10²¹ per cm³ that give the coefficient the carriers' own sign, and leave the Fermi level within 0.5 eV of the gap. At 300, 600 and 900 K it is still rising at one of those limits.", "The remaining notes are on the crystal's structure and ground state.", "Another structure of this formula, one built by analogy in space group Fd-3m, lies 42 meV per atom below the crystal."]}, "run_times": {"this_property": ["r²SCAN+SOC single point with band energies, 6 runs (11 atoms, 60 k-points): from 7 s (bands at 11 k-points) to 16 s (bands at 10 k-points) on 16 vCPUs, summing to 73 s.", "Gaussian-process model of a hybrid's correction to the bands, 4 runs: 2 to 3 s each on 4 vCPUs (AMD EPYC), summing to 9 s.", "HSE06+SOC single point with band energies, 3 runs (11 atoms, 3×3×3 k-mesh, light settings): from 46 s (bands at 12 k-points) to 55 s (bands at 18 k-points) on 16 vCPUs (AMD EPYC), summing to 2.5 min.", "HSE06+SOC single point with band energies, 4 runs (11 atoms, 3×3×3 k-mesh, light settings): from 2.0 min (bands at 19 k-points) to 13 min (bands at 74 k-points) on 16 vCPUs (Intel Xeon), summing to 33 min.", "BoltzTraP2, band interpolation and Boltzmann transport, 2 runs (11 atoms, 10 bands): 24 s (201 irreducible k-points) and 36 s (241 irreducible k-points) on 4 vCPUs (AMD EPYC).", "BoltzTraP2, band interpolation and search for valleys (11 atoms, 10 bands, 201 irreducible k-points): 8 s on 4 vCPUs (AMD EPYC).", "Together these used 9.8 vCPU-hours."]}}